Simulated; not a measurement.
{"formula": "MoCo10B3", "space_group": "Fm-3m", "property": "relaxed structure and formation energy", "method": {"name": "r²SCAN", "program": "dft", "known_error": "On magnetic metals in our tests, it missed measured formation enthalpies by 0.08 eV per atom and volumes by 2% on average. Its competing phases and elements may have used any of our builds. Put on one zero, their energies agreed within 0.13 meV per atom in nine of ten, but about one magnetic run in fifty ended in another state."}, "notes": ["A learned potential took the relaxation's first steps, and DFT finished it. No distortion of lower symmetry was looked for, except any that an order of spins or orbitals brings, so the crystal may be unstable against one.", "The hull is built from a list of measured and predicted phases of these elements, in the same method. Most of those were relaxed by a learned potential and then loosely by DFT, which in a few left the potential's cell as it was.", "In our tests the cohesive energies of 22 transition metals missed by 0.4 eV per atom on average, and a compound carries its elements' errors in proportion.", "The states at the Fermi level are averaged over about 0.1 eV.", "A label such as Co1 counts that element's sites, in the structure's order.", "The formation energy is relative to bcc Mo, ferromagnetic fcc Co (lower in r²SCAN than its usual form) and α-rhombohedral B.", "Our list of phases has no other structure of this formula, so none was compared.", "r²SCAN puts the magnetic metals Cr, Fe and Co too low in energy beside many of their compounds, so one that has been made can seem unstable, most of all where that element is among its competing phases. In our tests, the formation energies of CoSb, Co₂P, Zr₂Co, HfCo₂, FeGe, FeSi and Cr₃Si lay about 0.1 to 0.2 eV per atom above measured ones, but those of Pt's alloys with Cr or Fe (CrPt₃, FePt, FePt₃ and Fe₃Pt) lay about as far below.", "r²SCAN can give a metal moments that are too large, or that the real one lacks, and can choose the wrong order."], "values": {"formation_energy_eV_per_atom": -0.1, "energy_above_hull_meV_per_atom": 65, "cohesive_energy_eV_per_atom": 5.2, "band_gap_eV": 0.0, "states_at_fermi_level_per_eV_per_atom": 0.53, "unenhanced_sommerfeld_coefficient_mJ_per_K2_per_mol_of_atoms": 1.24, "density_g_per_cm3": 8.58, "volume_Å3_per_atom": 9.93, "magnetic_order": "ferromagnetic", "kind_of_order_is_decided_in_this_method": true, "net_moment_μB_per_formula_unit": 10.9, "dimensions_of_bonding": 3, "is_polar": false, "nearest_neighbours_Å": {"Co–B": 2.06, "Mo–Co": 2.37}, "neighbours": {"Mo": "16 Co (4 at 2.37 and 12 at 2.84 Å)", "Co1": "3 B at 2.06 Å, 1 Mo at 2.37 Å and 9 Co (3 at 2.44 and 6 at 2.57 Å)", "Co2": "2 B at 2.07 Å (153° apart), 9 Co (1 at 2.33, 4 at 2.50 and 4 at 2.57 Å) and 2 Mo at 2.84 Å", "B": "8 Co (4 at 2.06 and 4 at 2.07 Å) [BCo₈ square antiprism]"}, "lowest_mixture_of_other_formulas": [{"formula": "Co", "share_of_atoms": 0.536}, {"formula": "CoB", "space_group": "Pnma", "share_of_atoms": 0.286, "formation_energy_eV_per_atom": -0.287, "structure_is_from": "the Materials Project"}, {"formula": "Mo2CoB2", "space_group": "Immm", "share_of_atoms": 0.179, "formation_energy_eV_per_atom": -0.461, "structure_is_from": "the Materials Project"}], "energy_above_that_mixture_meV_per_atom": 65}, "structure": {"cell": {"a": 10.36}, "sites": [["Mo", "8c", 0.25, 0.25, 0.25], ["Co", "32f", 0.3821, 0.3821, 0.3821], ["Co", "48h", 0, 0.1706, 0.1706], ["B", "24e", 0.2741, 0, 0]], "relaxed_in": "r²SCAN", "before_relaxation": {"source": "a calculated one from the Alexandria database", "space_group": "Fm-3m", "cell": {"a": 10.418}, "sites": [["Mo", "8c", 0.25, 0.25, 0.25], ["Co", "32f", 0.3819, 0.3819, 0.3819], ["Co", "48h", 0, 0.1691, 0.1691], ["B", "24e", 0.2736, 0, 0]]}}, "run_times": {"relaxation_and_ground_state": ["The learned potential PET-OMat, first guess at the structure, which DFT may not use (28 atoms): 8 s on 4 vCPUs (Intel Xeon).", "r²SCAN single point, 5 runs (28 atoms): from 7 s (5×5×5 k-mesh, light settings) to 20 s (4×4×4 k-mesh, spin-polarised) on 4 vCPUs (AMD EPYC), summing to 72 s.", "r²SCAN single point, 9 runs (spin-polarised): from 17 s (28 atoms, 5×5×5 k-mesh, light settings) to 2.8 min (56 atoms, 150 k-points) on 16 vCPUs, summing to 6.8 min.", "r²SCAN relaxation, 3 runs (spin-polarised): from 14 s (28 atoms, 5×5×5 k-mesh, 6 steps) to 93 s (56 atoms, 72 k-points, 5 steps) on 16 vCPUs, summing to 3.0 min.", "r²SCAN single point (28 atoms, 5×5×5 k-mesh, spin-polarised, light settings): 6.4 min on 16 vCPUs (Intel Xeon).", "r²SCAN single point with band energies (28 atoms, 7×7×7 k-mesh, bands at 47 k-points, spin-polarised): 45 s on 16 vCPUs (Intel Xeon).", "Together these used 4.6 vCPU-hours."]}}